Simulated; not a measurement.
{"formula": "Rb3Pb2NiF9", "space_group": "P-3m1", "property": "magnetic ordering temperature, exchange couplings and magnons", "method": {"name": "r²SCAN+U (U = 2.4 eV on Ni) fit to collinear orders' energies, with a classical Monte Carlo", "program": "The DFT code and UppASD 6.0.2", "known_error": "On oxides and fluorides with a U it was mostly too low, and came within a quarter of the measured ordering temperature for 7 of 9 in our first test but only 1 of 11 in a second, where it gave 0.1 to 2 times the measured one, and it was far too high for a ferromagnetic iodide."}, "notes": ["These values belong to the calculated collinear order, which may well not be the real one, and another order would have others.", "The couplings are from the energies of collinear orders, with the relaxed crystal held. 6 runs were made, in cells of up to 30 atoms. The k-meshes have 18 to 36 points.", "The Curie–Weiss temperature is much rougher than an ordering temperature, and can have the wrong sign where couplings compete.", "With the same couplings, quantum spins S would have mean-field and Curie–Weiss temperatures (S + 1)/S times as large as these classical ones.", "With a U the couplings and magnons may still be too strong. Classical spins order too low, which can hide that in the temperature.", "The values leave out spin–orbit coupling.", "The remaining notes are on the crystal's structure and ground state.", "In our tests on five chlorides and bromides, the gap in r²SCAN with a U was up to 1.5 eV too narrow. We have tested no fluoride, whose gap may be several eV too narrow.", "With spin–orbit coupling a gap in r²SCAN+U is usually too narrow, so it needn't be nearer the real one than the gap without.", "r²SCAN+U can choose the wrong magnetic order, or give one to a crystal that really has none."], "caution": "Some of these results are doubtful; see the notes after them.", "structure": {"cell": {"a": 6.408, "c": 7.836}, "sites": [["Rb", "1a", 0, 0, 0], ["Rb", "2d", "1/3", "2/3", 0.3377], ["Pb", "2d", "1/3", "2/3", 0.8101], ["Ni", "1b", 0, 0, 0.5], ["F", "3e", 0.5, 0, 0], ["F", "6i", 0.1478, 0.8522, 0.6488]], "relaxed_in": "r²SCAN+U (U = 2.4 eV on Ni)", "starting_structure": "a calculated one from the Alexandria database"}, "values": {"neel_temperature_K": null}, "ground_state": {"method": "r²SCAN+U", "program": "dft", "energy_above_hull_meV_per_atom": 42, "magnetic_order": "antiferromagnetic"}, "notes_on_the_results": {"notes": ["The fit is too poor for any of the figures below to be given as a value. Such a misfit comes from couplings of more than two spins, from orbitals that are filled differently in different orders, or from longer couplings than could be fitted.", "They are fitted to E = −Σ J e·e over pairs of unit vectors, so a positive J favours parallel spins. There are 2 couplings, out to 7.8 Å, which take in those of longer bonds. Of the couplings, 1 is too small to tell from none, and taken as none. The fit misses the energies by 0.07 meV per spin, where those energies span 0.90 meV per spin. The spins are Ni 2.0 μB, by the orders' net moments.", "The chief couplings in meV, each with the first atom's number of such neighbours and how their spins lie: Ni–Ni −0.20 (6 at 6.41 Å, 67% opposed).", "All of one atom's couplings add up to: Ni +0.41 meV. In such a sum each counts as positive where it favours this order. In the model, parallel spins lie 0.81 meV per spin above this order, with the structure held.", "Cooled in UppASD, the model ends in a spiral or canted state, 0.10 meV per spin below this order. That gain is 33.3% of the cooled state's energy. In that state the Ni–Ni pairs at 6.41 Å that are parallel in this order have a mean cosine of −0.50, and the Ni–Ni pairs at 6.41 Å that are opposed in this order have a mean cosine of −0.50. The gain is under twice what the fit misses its own energies by, so it doesn't show which state is really lower.", "In a classical Monte Carlo (UppASD) the cooled state orders at 0.72 K, against 2.4 K in mean field. That state isn't the collinear order that was calculated. In one direction its order has next to no stiffness, since its layers or chains are hardly coupled or since couplings cancel, and a lone layer or chain of such spins never quite orders. So the Monte Carlo's figure is only an estimate: the temperature at which the order spreads across the finite sample that was simulated, or across one of its layers. Whether and where the real crystal orders would depend on its anisotropy and on quantum fluctuations, which are left out. The Curie–Weiss temperature is −4.7 K for these classical spins.", "The remaining notes are on the crystal's structure and ground state.", "The ground state's band edges weren't searched for again with spin–orbit coupling, so its gap with that may be too wide."]}, "run_times": {"this_property": ["r²SCAN+U single point, 6 runs (30 atoms, spin-polarised): from 5 s (18 k-points) to 16 s (24 k-points) on 16 vCPUs, summing to 56 s.", "UppASD, classical Heisenberg Monte Carlo temperature scan with the model's ground state (2 spins and 6 couplings per cell, supercells of some thousands of spins): 56 s on 16 vCPUs (AMD EPYC).", "Together these used 30 vCPU-minutes."]}}